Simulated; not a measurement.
{"formula": "Ti6O7", "space_group": "P-1", "property": "magnetic moments under pressure", "method": {"name": "r²SCAN+U (U = 1.4 eV on Ti), from cells of slightly less and more volume with the shape and atoms relaxed, at 0 K", "program": "dft", "known_error": "In our tests of r²SCAN on three strongly magnetic metals, the net moment's fall with pressure was within 12% of the measured one in two of them, but three times too small in YFe₂, and in 29 crystals whose d ln m/d ln V was 1 or more, another meta-GGA found no magnetic order in half, and typically differed by a factor of two in the rest."}, "notes": ["The remaining notes are on the crystal's structure and ground state.", "r²SCAN+U can choose the wrong magnetic order, or give one to a crystal that really has none.", "A U can give moments to a compound with one d electron that really has none, as it does the metal SrVO₃, and VO₂, whose ions really pair.", "With a U, an order of the d orbitals can distort a crystal far more than it really does."], "caution": "Some of these results are doubtful; see the notes after them.", "values": {"log_moment_slope_with_log_volume": 3.58, "hydrostatic_bulk_modulus_GPa": 171}, "structure": {"cell": {"a": 5.013, "b": 5.815, "c": 5.838, "alpha": 61.48, "beta": 75.11, "gamma": 75.13}, "sites": [["Ti", "2i", 0.2126, 0.6253, 0.622], ["Ti", "2i", 0.2421, 0.128, 0.6383], ["Ti", "2i", 0.2531, 0.6331, 0.1156], ["O", "1a", 0, 0, 0], ["O", "1b", 0, 0, 0.5], ["O", "1c", 0, 0.5, 0], ["O", "2i", 0.4939, 0.7501, 0.7364], ["O", "2i", 0.4968, 0.7196, 0.2733]], "relaxed_in": "r²SCAN+U (U = 1.4 eV on Ti)", "starting_structure": "a calculated one from the Open Quantum Materials Database"}, "ground_state": {"method": "r²SCAN+U", "program": "dft", "energy_above_hull_meV_per_atom": 48, "magnetic_order": "antiferromagnetic"}, "notes_on_the_results": {"notes": ["With 2% less and more volume (steps of 0.02 in ln V), and the shape and atoms relaxed, in the same magnetic order, the pressure changes by +3.63 and −3.20 GPa, which is a bulk modulus of 171 GPa. Each 1% of volume changes a by 0.18%, b by 0.39% and c by 0.38%, and the angles too.", "The integral of the spin density's size, which is 0.34 μB per atom, changes by −6.64% when squeezed and by +7.66% when stretched, so d ln m/d ln V is 3.58.", "Its elastic constants didn't settle whether the structure is mechanically stable, and these results are for it with its symmetry kept.", "The remaining notes are on the crystal's structure and ground state.", "The crystal's relaxation began in space group C2/m with 13 atoms in the primitive cell, and didn't keep that symmetry.", "The lowest calculated mixture of competing phases rests on the fitted energy of Ti, with which that metal's compounds are usually off by 0.1 eV for each of its atoms, and seldom by over 0.3. Alloys and other metal-rich compounds of Ti are left out in r²SCAN+U, and one of them might lower the mixture.", "The crystal comes out as a metal with its U, which suits insulators: a U favours moments, and an order of charges or orbitals that would open a gap can be missed."]}, "run_times": {"this_property": ["r²SCAN+U relaxation in a fixed cell, 9 runs (26 atoms, 350 k-points, spin-polarised): from 2.9 min (5 steps) to 5.7 min (6 steps) on 16 vCPUs (AMD EPYC), summing to 36 min."]}}